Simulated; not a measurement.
{"formula": "Cu2SiTe3", "space_group": "Cc", "property": "point defect", "of": {"defect": "interstitial H"}, "method": {"name": "HSE06 supercell at one k-point, with the atoms held where r²SCAN+rVV10 left them after a search in PBEsol, and corrected for its size", "program": "VASP 6.6.1, with our DFT code for the band gap and the permittivities, and pydefect 0.10.1 for the correction", "known_error": "Hydrogen's levels were 0.09 eV from measured ones on average in eight semiconductors."}, "notes": ["Charges from +1 to −1 were calculated, in a supercell of 48 atoms whose images lie 11.0 Å apart. There, at one mean-value k-point, away from Γ, VASP relaxed twelve defect structures with PBEsol, and then, with r²SCAN+rVV10, the best at each charge that the defect held. A relaxation stops, often at its first step in the second functional, once it is predicted to gain under 4 meV more in the first or 8 meV in the second, and that gain is counted. One that runs out of steps may have up to 50 meV left. The size correction (after Kumagai and Oba) uses a static permittivity of 11.8 to 14.0 by axis, from our DFT code's perturbation theory with r²SCAN. That functional gives this crystal a direct gap of only 0.52 eV, so the permittivity is a rough one, from a coarse k-mesh that avoids the points of high symmetry.", "Only its likeliest places were calculated, so a lower one may have been missed. Only the nearest neighbours are listed, so longer bonds may be left out.", "A shallow level's depth isn't the hybrid's own, since the model takes its mass and permittivity from the study in r²SCAN.", "The remaining notes are on the crystal's structure and ground state.", "The ground state's two gaps alone don't show whether spin–orbit coupling has inverted the bands.", "r²SCAN+rVV10 puts Cu's and Ag's filled d levels too high, so such a compound's gap is typically 0.6 to 1.1 eV too narrow, and can close.", "With spin–orbit coupling a gap in r²SCAN+rVV10 is usually too narrow, unless the bands are inverted, so it needn't be nearer the real one than the gap without."], "caution": "Some of these results are doubtful; see the notes after them.", "values": {"host_band_gap_eV": 0.87, "stable_charges": [0, -1], "transition_levels": [{"charges": "0/-1", "above_valence_band_eV": 0.03, "below_conduction_band_eV": 0.84, "kind": "shallow acceptor"}]}, "structure": {"cell": {"a": 7.191, "b": 12.532, "c": 7.208, "beta": 108.97}, "sites": [["Cu", "4a", 0, 0.0851, 0], ["Cu", "4a", 0.0127, 0.2534, 0.5045], ["Si", "4a", 0.0219, 0.415, 0.0201], ["Te", "4a", 0.3799, 0.084, 0.1345], ["Te", "4a", 0.3858, 0.2481, 0.6329], ["Te", "4a", 0.391, 0.4151, 0.1265]], "relaxed_in": "r²SCAN+rVV10", "starting_structure": "a calculated one from the Materials Project"}, "ground_state": {"method": "r²SCAN+rVV10", "program": "our DFT code", "energy_above_hull_meV_per_atom": 21, "magnetic_order": "none"}, "notes_on_the_results": {"notes": ["VASP then ran HSE06 on three of the defect's structures and on the perfect cell, with the atoms held. Those are the states that were stable in r²SCAN or might become so, and the hybrid hasn't tested any other charge. The valence-band top is the perfect cell's highest level, moved by r²SCAN's step from its k-point to the true top, and the gap of 0.9 eV is HSE06's by our DFT code. These values leave out spin–orbit coupling, which narrows the ground state's gap by 0.15 eV.", "As the Fermi level rises through the gap, the defect's charge goes from 0 to −1. (0/−1) is shallow: no deeper state of its hole was found, and a hydrogen-like model with a calculated band mass of 0.32 free-electron masses binds it by roughly 0.027 eV. No positive state was found to be stable in the gap (though the crossing (+1/−1) lies only 0.16 eV inside the valence band).", "Counting from the valence-band top, the study from r²SCAN+rVV10's energies, in the same gap, has (0/−1) shallow, about 0.027 eV from the valence-band top by a hydrogen-like model.", "At a charge of −1, it has 1 Si at 1.46 Å, and one Si atom has moved 0.9 Å towards it.", "In HSE06 some of the charge is in a band at a charge of 0, so that state is left out.", "These further numbers aren't settled. A state at a charge of 0 isn't counted, since some of the charge is in a band. If it is counted, then by HSE06's own states, at +1, 0 and −1, (0/−1) lies 0.13 eV above the valence-band top. The energy of so spread a hole depends on the cell. At its one k-point, the perfect crystal's highest filled level lies 0.07 eV below the valence-band top, and the hole gains up to 0.11 eV by exchange with itself.", "The remaining notes are on the crystal's structure and ground state.", "Only estimates put some other structures of this formula higher, so one may still be lower. They rest on stored DFT results in our DFT code's r²SCAN, shifted by a fit to the scale of our DFT code's r²SCAN+rVV10. Only the shift depends on structures that a learned potential relaxed."]}, "run_times": {"this_property": ["Our DFT code, r²SCAN single point (12 atoms, 36 k-points): 15 s on 4 vCPUs (Intel Xeon 6975P-C).", "Our DFT code, r²SCAN single point (12 atoms, 135 k-points): 18 s on 16 vCPUs (AMD EPYC).", "Our DFT code, r²SCAN single point with band energies (12 atoms, 80 k-points, bands at 146 k-points): 3 s on one H100 GPU.", "Our DFT code, r²SCAN single point with band energies (12 atoms, 80 k-points, bands at 37 k-points): 42 s on 4 vCPUs (Intel Xeon Platinum 8488C).", "Our DFT code, r²SCAN single point with band energies (12 atoms, 80 k-points, bands at 15 k-points): 9 s on 16 vCPUs (AMD EPYC).", "Our DFT code, HSE06 single point with band energies (12 atoms, 60 k-points, bands at 4 k-points): 4.3 min on 16 vCPUs (AMD EPYC).", "Our DFT code, HSE06 single point (12 atoms, 60 k-points): 3.3 min on 16 vCPUs (AMD EPYC).", "Our DFT code, r²SCAN single point with band energies (12 atoms, 4×4×4 k-mesh, bands at 4 k-points): 17 s on 4 vCPUs (Intel Xeon 6975P-C).", "Our DFT code, r²SCAN DFPT permittivity and Born charges with their ground state (12 atoms, 3×3×3 k-mesh): 14 min on 4 vCPUs (Intel Xeon 6975P-C).", "Our DFT code, r²SCAN DFPT Γ-point phonons with their ground state (12 atoms, 3×3×3 k-mesh): 40 min on 16 vCPUs (Intel Xeon).", "pydefect, finite-size charge corrections, 14 runs: 2 to 5 s each on 4 vCPUs, summing to 51 s.", "Its runs, timed or not, include those on the perfect crystal, and the semilocal search for the defect's structures."]}}